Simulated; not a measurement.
{"defect": "Si in place of Hf", "place": "1.9 Å into the amorphous HfO₂ from interface 3, the second interface of SiO₂ with HfO₂", "stack": "HfO₂/SiO₂ on Si(001)", "series": ["Si on the Hf site of amorphous HfO₂ in a stack of HfO₂/SiO₂ on Si(001), by its depth at interface 3, the second interface of SiO₂ with HfO₂"], "model": "The clean cell has 289 atoms and is 10.9 × 10.9 Å in the plane. It repeats 16 Å of Si, 6 Å of amorphous SiO₂, 10 Å of amorphous HfO₂ and 6 Å of amorphous SiO₂, with no vacuum. The cell is a periodic stack of 16 Å of Si(001), at its own r²SCAN lattice in the plane, and 10 Å of amorphous HfO₂, of about 9.5 g/cm³, with 6 Å of amorphous SiO₂ between them on each side. The channel's two faces have 24 Si–O and 4 Si–H bonds, and 2 Si–Si between their own atoms. The film has just enough oxygen to close every shell. The learned potentials NEP89 and PET-MAD melted the film and cooled it over about 160 ps, with restraints that kept the faces' chosen bonds, the layers and a small dipole, and kept it from crystallising. It was chosen from several such quenches for a clean gap and a weak field in the channel, in r²SCAN. r²SCAN made and undid 24 defects in it, to let it settle, and relaxed its atoms and its period. A real interface has many local structures, and this is only one model.", "method": "Plane-wave PAW DFT in our DFT code, with waves that fade out about a cutoff of 510 eV and end at 561, the one k-point (¼, ¼, ¼) and 0.01 eV of Gaussian smearing. The meta-GGA r²SCAN and the screened hybrid HSE06 each relaxed all the atoms, at a fixed lattice. The learned potential PET-MAD, which knows no charge, relaxed 48 starts near this site and proposed 12 forms. Rough neutral single points, and then the relaxed states' orbitals, suggested which charges could be stable with the Fermi level between about -1.6 and 2.7 eV on HSE06's scale below. No charge past ±4 was tried, nor past ±2 in a cell that differs from the clean one only by an O atom or an added H. r²SCAN relaxed the likeliest forms, and some that were built by rule, with the charge 0, −1 or −2. In each charge that it held, it also relaxed any new form among the lowest two that another learned potential found from those forms and 32 or more distortions. That search had two rounds, whose starts and forms are counted together, repeats included. The second had more and other distortions, and handed up to twice as many forms to r²SCAN. HSE06 relaxed the lowest of them and further starts, with the charge 0 or −1. Each charge's lowest state was then solved again, in every functional, with a free spin and a search for lower electronic states. A charge counts only if it stays at the defect. Its periodic images are removed by this study's own solution of Komsa and Pasquarello's model, with a Gaussian charge and a fitted dipole between layers of calculated permittivity, lined up at the far atoms. As a check, HSE06 relaxed each state again in a cell of twice the area, without that search. A layer's band edges are calculated apart, in the same functional on a k-mesh, and lined up by the potential at its inner atoms. They are the bulk material's, and lack a thin layer's confinement, though a monolayer's are those of the lone sheet. A crystal's have r²SCAN's shift from spin–orbit coupling, which nothing else has, and a glass's lie in the tails of its bands. No energy has vibrations or temperature.", "known_errors": "Against 10 measured levels of dangling bonds at Si and SiC under SiO₂, HSE06 was 0.58 eV off on average (28% of the gap). That failed our check, as it did no better between like cases than predicting no change. On Si its +1/0 levels were on average 0.31 eV too low (28%), and its 0/−1 levels 0.13 eV too high (12%). On SiC those of a C adatom over a second-layer C, which may not be the measured centre, were 2.01 eV too high (62%). Against 46 measured levels of main-group defects in bulk crystals, placed in the middle of such stacks' channels, HSE06 gave a value for 43, and was 0.13 eV off on average (7% of the gap). That missed our marks, but beat predicting no change between like cases. Against 24 measured levels of transition metals placed likewise, HSE06 was 0.18 eV off on average (13% of the gap). That passed our check. Against 9 measured levels in insulators, which are less surely assigned, HSE06 gave a value for 7, and was 0.54 eV off on average (8% of the insulator's calculated gap), mostly too low. That missed our marks, but beat predicting no change between like cases. Against 36 measured valence offsets at insulators, HSE06 was 0.73 eV off on average (36% of their size), mostly too low. That missed our marks, but beat predicting no change between like cases. HSE06's isotropic hyperfine couplings were a median of 22% from 9 measured ones. That missed our marks, but beat predicting no change between like cases. This stack's HSE06 barrier for holes from Si into amorphous SiO₂, as a mean over its interfaces, is 0.61 eV (14%) under the median of 4 laboratories' measurements. This stack's HSE06 barrier for holes from amorphous HfO₂ into amorphous SiO₂, as a mean over its interfaces, is 0.54 eV (53%) under the median of 2 laboratories' measurements. This stack's HSE06 barrier for electrons from the valence edge of Si into amorphous SiO₂, as a mean over its interfaces, is 0.63 eV (15%) under the median of 2 laboratories' measurements. A 4×4 k-mesh moved r²SCAN's formation energies of seven defects by up to 0.03 eV (about 1%) in a stack on Si that is 12 Å wide, and a Si vacancy's by 0.18 eV (about 5%) in one of 11 Å. The search for forms had one round unless the method says two, and it can miss a lower one, above all in a glass. After one round, a harder search put some charge over 0.1 eV lower in r²SCAN in 18 of 70 random defects, by 0.55 eV on average (19% of those formation energies) and up to 1.3. After two, a third round did so in 8 of 50 others, by 0.47 eV on average (23% of those formation energies) and up to 1.0. A state with fewer than two unpaired electrons had our DFT code's light search for lower electronic states, and its standard one lowered none of 180 such states. In 139 defects, VASP's r²SCAN levels on the same structures differed by 0.02 eV on average (0.8% of the first layer's HSE06 gap).", "notes": ["None of the other charges that were tried gave HSE06 a deep level in that range. This cell can't show a shallow level.", "The defect may have further levels in its own layer's wider gap, since a charge whose orbital lies in the bands of Si can't be kept on it here."], "conventions": "Edges, levels and orbitals count from each functional's own valence edge of Si, where that layer comes nearest to the defect. A formation energy has the Fermi level there, and exchanges atoms with Si and hcp Hf. A solid element has its r²SCAN structure, a dense k-mesh, and no spin unless it's Cr, Mn, Fe, Co or Ni. A hybrid's energy for a metal is a doubtful zero, as the program often warned there of an unstable state, and its search lowered Co and Ni by 0.1 to 0.3 eV an atom. Atoms keep their numbers in the clean stack. The near atoms' places count from the defect's centre, with z across the layers. Each is at its periodic image nearest that, so a bond may cross the cell's edge. An IAO charge is an atom's charge in our DFT code's intrinsic atomic orbitals.", "the_site_in_the_clean_stack_in_HSE06": {"atoms": [{"atom": "Hf206", "bonds_angstrom": ["O 2.011", "O 2.026", "O 2.061", "O 2.158", "O 2.223", "O 2.229"], "iao_charge": 1.63}]}, "band_edges_eV": {"HSE06": {"Si": {"valence": 0.0, "conduction": 1.13}, "amorphous HfO₂": {"valence": -3.22, "conduction": 2.33}, "amorphous SiO₂": {"valence": -3.86, "conduction": 3.62}}, "HISS": {"Si": {"valence": 0.0, "conduction": 1.41}, "amorphous HfO₂": {"valence": -3.64, "conduction": 2.72}, "amorphous SiO₂": {"valence": -4.38, "conduction": 4.17}}, "TASK": {"Si": {"valence": 0.0, "conduction": 1.0}, "amorphous HfO₂": {"valence": -2.97, "conduction": 2.35}, "amorphous SiO₂": {"valence": -3.63, "conduction": 4.87}}, "r²SCAN": {"Si": {"valence": 0.0, "conduction": 0.76}, "amorphous HfO₂": {"valence": -2.72, "conduction": 1.73}, "amorphous SiO₂": {"valence": -3.27, "conduction": 3.09}}, "G₀W₀ from HSE06, in the bulk crystal, on HSE06's scale, with no like correction to the defect's levels": {"known_error": "G₀W₀'s edges aren't shown to be better than the hybrids'. It has no vertex terms or vibrations, its gap of Si is 1.41 eV, or 26% over the 1.12 measured at room temperature, and a start from r²SCAN made seven crystals' gaps 6 to 15% narrower.", "Si": {"valence": -0.55, "conduction": 0.86}}}, "lowest held charges as the Fermi level rises through the gap of Si": {"HSE06": ["0"], "HISS": ["0"], "TASK": ["0"], "r²SCAN": ["0"]}, "charge_states": [{"charge": "0", "formation_energy_eV": {"HSE06": 2.74, "HISS": 2.82, "r²SCAN": 2.93}, "in_HSE06": {"net_spin_moment_mu_B": 0, "atoms": [{"atom": "Si290", "bonds_angstrom": {"O233": 1.61, "O281": 1.647, "O147": 1.655, "O153": 1.658}, "bond_angles_degrees": [100.6, 101.7, 103.8, 114.3, 115.6, 120.2], "iao_charge": 1.74}, {"atom": "Hf141", "bonds_angstrom": {"O149": 1.99, "O167": 2.057, "O179": 2.066, "O246": 2.13, "O151": 2.137, "O244": 2.307}, "iao_charge": 1.59, "iao_charge_in_the_clean_stack": 1.58}, {"atom": "O233", "bonds_angstrom": {"Si290": 1.61, "Hf202": 1.964}, "bond_angles_degrees": [157.5], "iao_charge": -0.84, "iao_charge_in_the_clean_stack": -0.77}, {"atom": "O146", "bonds_angstrom": {"Hf250": 2.041, "Hf122": 2.107, "Hf168": 2.149}, "bond_angles_degrees": [103.9, 106.4, 148.4], "iao_charge": -0.78, "iao_charge_in_the_clean_stack": -0.78}, {"atom": "Hf148", "bonds_angstrom": {"O188": 1.961, "O172": 2.077, "O165": 2.163, "O137": 2.165, "O159": 2.168, "O279": 2.253}, "iao_charge": 1.59, "iao_charge_in_the_clean_stack": 1.58}, {"atom": "Hf150", "bonds_angstrom": {"O247": 1.971, "O248": 2.018, "O246": 2.049, "O218": 2.062, "O178": 2.382}, "iao_charge": 1.65, "iao_charge_in_the_clean_stack": 1.61}, {"atom": "O261", "bonds_angstrom": {"Hf123": 2.084, "Hf287": 2.164, "Hf268": 2.166}, "bond_angles_degrees": [90.0, 105.9, 162.7], "iao_charge": -0.79, "iao_charge_in_the_clean_stack": -0.78}, {"atom": "Hf250", "bonds_angstrom": {"O210": 1.97, "O280": 1.972, "O146": 2.041, "O178": 2.161, "O159": 2.216, "O153": 2.309}, "iao_charge": 1.63, "iao_charge_in_the_clean_stack": 1.63}], "new_bonds_angstrom": {"Hf126–O207": 2.21, "O147–Si290": 1.66, "O153–Si290": 1.66, "O233–Si290": 1.61, "O261–Hf268": 2.17, "O281–Si290": 1.65}, "broken_bonds_angstrom": {"Hf141–O233": 3.1, "O146–Hf148": 2.86, "Hf150–O261": 2.86, "Hf250–O258": 2.84}, "largest_move_of_a_host_atom_angstrom": {"within 5 Å": 0.74, "beyond": 0.4}, "included_correction_for_periodic_images_eV": 0.0, "near_atoms_angstrom": {"Si290": [0.0, 0.0, 0.0], "O233": [1.23, 1.01, -0.26], "O281": [0.21, -1.17, -1.14], "O147": [-0.33, -0.54, 1.53], "O153": [-1.29, 1.0, -0.29], "Si211": [-1.7, -0.38, 2.46], "Hf122": [-1.63, 1.78, -2.16], "O207": [2.01, -2.49, 0.54], "O133": [2.99, 0.13, 1.48], "O210": [-2.28, 1.09, 2.22], "O244": [-0.46, 0.69, -3.32], "Hf202": [2.85, 2.03, 0.15], "Hf268": [0.08, -1.31, -3.4], "Hf250": [-2.37, 2.61, 0.97], "Hf287": [1.46, -3.1, -1.34], "O134": [-2.69, -1.59, 2.0], "O246": [0.01, 3.07, -2.08], "O149": [1.95, 0.05, -3.19], "O178": [-0.6, 3.78, 0.54], "O172": [-3.22, 0.46, -2.17], "Hf141": [1.45, 1.97, -3.2], "O261": [-0.37, -3.22, -2.49], "O188": [4.11, 0.64, -0.59], "O146": [-2.88, 2.98, -0.97], "O167": [2.68, 2.84, -1.79], "O248": [0.59, -4.62, -0.31], "O159": [-4.4, 1.74, 0.89], "Hf148": [-4.9, 0.96, -1.06], "O137": [-5.01, -1.15, -0.59], "Hf150": [-0.42, 4.99, -1.5], "O280": [-3.12, 4.26, 1.74], "O179": [0.61, 2.37, -5.04], "Hf123": [-2.06, -3.94, -3.47], "O151": [3.21, 2.29, -4.37], "O279": [5.22, 0.11, -3.01], "O247": [-2.29, -5.33, -1.76], "Hf168": [-3.87, 4.26, -2.39], "O165": [-5.43, 2.92, -1.82], "O218": [-0.44, 5.37, -3.53]}}, "change of HSE06's formation energy in a cell of twice the area, eV": 0.03, "higher_forms_without_the_electronic_search": {"r²SCAN": [{"eV_higher": 1.01, "net_spin_moment_mu_B": 0, "new_bonds_angstrom": {"O147–Si290": 1.63, "O207–Si290": 1.71, "O233–Si290": 1.61, "O281–Si290": 1.66}, "broken_bonds_angstrom": {"Hf141–O233": 3.37, "Hf202–O226": 3.04}}]}}], "to_add_to_HSE06's_formation_energies_eV": {"with Hf from amorphous HfO₂ that is in equilibrium with the element O": -10.39, "with Si from amorphous SiO₂ that is in equilibrium with the element O": 8.58}, "charges_tried_and_not_held": {"HSE06": {"−1": "an electron lay in the stack's own empty states, wholly or in part"}, "r²SCAN": {"−1": "an electron lay in the stack's own empty states, wholly or in part", "−2": "an electron lay in the stack's own empty states, wholly or in part"}}, "agreement_of_the_functionals": {"formation_energies_of_one_sign": "1 of 1"}, "run_times": ["r²SCAN relaxation in our DFT code, 8 runs (289 atoms): 156 to 679 s each on 16 vCPUs (AMD EPYC).", "search of the defect's forms with the learned potential PET-MAD, 2 runs (289 atoms): 235 to 373 s each on 16 vCPUs (Intel Xeon).", "r²SCAN single point with a search for lower states in our DFT code, 2 runs (289 atoms): 184 to 250 s each on 32 vCPUs (AMD EPYC).", "r²SCAN rough single points on the proposed forms in our DFT code, 2 runs (289 atoms): 104 to 250 s each on 16 vCPUs (AMD EPYC).", "relaxations with a learned potential, and not DFT, 2 runs (289 atoms): 7 to 16 s each on one shared H100.", "HSE06 relaxation in our DFT code, 3 runs (289 atoms): 335 to 4,048 s each on 32 vCPUs (AMD EPYC).", "HSE06 single point with a search for lower states in our DFT code, 2 runs (289 atoms): 74 to 88 s each on one H100.", "HISS single point with a search for lower states in our DFT code (289 atoms): 94 s on one H100.", "HISS single point with a search for lower states in our DFT code (289 atoms): 100 s on one H200.", "TASK single point with a search for lower states in our DFT code (289 atoms): 23 s on one H100.", "TASK single point with a search for lower states in our DFT code (289 atoms): 215 s on 32 vCPUs (AMD EPYC).", "r²SCAN relaxation in our DFT code (289 atoms): 33 s on one H100.", "HSE06 relaxation in our DFT code (578 atoms): 81 s on one H200.", "HSE06 relaxation in our DFT code (578 atoms): 96 s on one H100."]}